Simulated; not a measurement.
{"conductor": "Al3Li (L12)", "grain_boundary": "asymmetric 48.9° boundary (1 -4 0)/(-10 -2 7) (Σ51)", "series": ["Asymmetric high-angle grain boundaries in Al3Li (L12)", "The asymmetric 48.9° boundary (1 -4 0)/(-10 -2 7) (Σ51) in cubic conductors"], "method_of_the_energies": "Plane-wave PAW DFT in our DFT code, at 0 K, without vibrations or spin–orbit coupling. The periodic cell has 368 atoms, and two boundaries about 15 Å apart, which an inversion makes alike. r²SCAN relaxed its atoms (to 0.015 eV/Å, on a coarser mesh, and without the program's test for saddles) and its third vector. The energies are single points on a mesh of 48 k-points in the whole zone, in 2 layers along the normal, with a Gaussian smearing of 0.15 eV extrapolated to none, and with the search for lower electronic states on. Those in PBEsol and RPBE are on r²SCAN's structures, scaled evenly to each method's own bulk volume. The plane waves fade out smoothly around 450 eV in r²SCAN, 450 eV in PBEsol and 450 eV in RPBE. The boundary's energy is the excess over the perfect crystal, on the same k-points in the plane, so that much of their error cancels.", "method_of_the_resistance": "Landauer transmission at zero bias between two semi-infinite perfect crystals, from plane-wave PAW DFT in our DFT code, in r²SCAN, PBEsol and LAK (the meta-GGA of Lebeda, Aschebrock and Kümmel), all on one structure. The junction's potential comes from a slab of 560 atoms, with about 15 Å or more of each crystal, k-points that span 38 Å or more, a Gaussian smearing of 0.1 eV and no search for lower electronic states. Each crystal's potential comes from a bulk run of its own. The plane waves fade out smoothly around 300 eV in r²SCAN, 300 eV in PBEsol and 570 eV in LAK. The conductance per area, G, is averaged over the electrons' energies at 300 K, with the atoms at rest, and is summed over 26 inequivalent k-points in r²SCAN, on a fixed mesh of 8×6. With G₁ and G₂ the perfect crystals' ballistic conductances, the specific resistance is 1/G − (1/G₁ + 1/G₂)/2, a formula that takes the arriving electrons' directions to be randomised. 1 fΩ m² is 10⁻¹⁵ Ω m². The junction is one boundary of the periodic cell, cut midway to the next on each side, and not relaxed again. The program's second, refined self-consistent run was left out.", "structure_found_by": "Learned potentials only proposed the structures. 4 independent searches, and one more from their best, made 7,282 trials on the learned NEP89 and PET-MAD-XS, many with annealing, that varied the grains' slide and the boundary's number of atoms, and exchanged unlike atoms, at the crystal's own composition. The learned PET-MAD ranked the best, and another learned potential annealed the lowest again. r²SCAN relaxed 24 candidates, and this is the lowest that ended soundly, as the relaxation's mesh ranked them. No larger repeat was tried, and the search kept the boundary to a layer about 10 Å thick.", "tests": "These tests began from our usual meshes, which have a single layer of k-points along the normal. We tested one randomly drawn high-angle boundary in each of nine conductors, in r²SCAN. Grains about 1.7 times as thick changed the energy by at most 3%. Outside MoSi2, they changed the resistance by 4% in Cu and by under 2% in the rest. In six, 18 Å of each crystal in place of 11, and a finer sum over k-points, each changed the resistance by under 1%. MoSi2's changed by 7% with a longer slab and by 2% with a finer sum. Searches twice as long, from other seeds, changed the energy by at most 1.9% for eight boundaries in elemental metals and eight in compounds, but two of their resistances by 5 and 9%. For one boundary each in CoAl, RhAl, IrAl, NiSi and NiSi2, 22 Å of each crystal in place of 15 changed the resistance by at most 0.4%, though a crystal's potential had strayed by up to 0.5 eV. On 15 ordered grain boundaries in 11 conductors, 25 Å of each crystal in the slab changed the resistance by at most 0.5%. As a second code, SIESTA with TBtrans repeated 21 of our smaller general boundaries and faults in PBEsol, on the same structures and by the same formula. Of those, 9 had guests, and all were drawn at random. Our DFT code's whole resistance differed from SIESTA's by a median 0.9%, and by at most 19%.", "lab_check": "We found no usable measurement of the resistance of a boundary or fault in such a compound. On elemental metals' clean boundaries this method missed its lab check, as in earlier studies, since real polycrystals resisted up to several times as much. These energies haven't been compared with measurements.", "geometry": {"chosen": "At random, from the boundaries with unlike planes on the two sides that fit a small periodic cell, are turned by over 15° and lie over 10° from a symmetric one, leaving out those near Σ3 to Σ11. It stands for a general boundary, but isn't a draw from a real film's.", "lower grain": {"plane": "(1 -4 0)", "along_x": "[0 0 -1]"}, "upper grain": {"plane": "(-10 -2 7)", "along_x": "[-1 -2 -2]"}, "disorientation_deg": 48.9, "that_smallest_equivalent_rotation's_axis_from_the_boundary's_normal_deg": 46, "sigma": 51, "largest_strain_of_either_grain_in_the_plane_percent": 0.0, "r²SCAN_lattice_constants_A": [4.001, 4.001, 4.001]}, "doubts": ["Some of these results are doubtful; see the notes after them."], "energy_J_m2": {"r²SCAN": 0.59, "PBEsol": 0.6, "RPBE": 0.52}, "resistance": {"r²SCAN": {"specific_resistance_fOhm_m2": 0.905, "conductance_per_fOhm_m2": 0.5025, "perfect_crystal's_ballistic_conductance_per_fOhm_m2": {"lower grain": 0.919, "upper grain": 0.925}, "percent_of_channels_reflected": {"lower grain": 45.3, "upper grain": 45.6}, "percent_that_must_reflect_for_want_of_a_channel_at_the_same_wavevector_of_this_cell": {"lower grain": 2.0, "upper grain": 3.0}, "change_in_the_resistance_on_every_other_k_point_percent": -0.1}, "PBEsol": {"specific_resistance_fOhm_m2": 0.852, "conductance_per_fOhm_m2": 0.5234, "perfect_crystal's_ballistic_conductance_per_fOhm_m2": {"lower grain": 0.941, "upper grain": 0.949}, "percent_of_channels_reflected": {"lower grain": 44.4, "upper grain": 44.9}, "percent_that_must_reflect_for_want_of_a_channel_at_the_same_wavevector_of_this_cell": {"lower grain": 3.0, "upper grain": 3.0}, "change_in_the_resistance_on_every_other_k_point_percent": 0.2}, "LAK": {"specific_resistance_fOhm_m2": 0.946, "conductance_per_fOhm_m2": 0.4865, "perfect_crystal's_ballistic_conductance_per_fOhm_m2": 0.901, "percent_of_channels_reflected": 46.0, "percent_that_must_reflect_for_want_of_a_channel_at_the_same_wavevector_of_this_cell": 2.5, "change_in_the_resistance_on_every_other_k_point_percent": -0.5}}, "its_range_across_methods_as_percent_of_their_mean": 10.3, "resistivity_that_one_such_boundary_across_a_line_every_10_nm_would_add_uOhm_cm": {"r²SCAN": 9.05, "PBEsol": 8.52, "LAK": 9.46}, "resistance_over_that_of_a_wall_that_scatters_every_electron_at_random": {"r²SCAN": 0.83, "PBEsol": 0.81, "LAK": 0.85}, "copper_by_the_same_methods": {"of": "the same boundary", "specific_resistance_fOhm_m2": {"r²SCAN": 0.196, "PBEsol": 0.195, "LAK": 0.204}, "this_one's_over_that": {"r²SCAN": 4.6, "PBEsol": 4.4, "LAK": 4.6}}, "another_form_of_this_boundary": {"about": "In r²SCAN, the highest form on which one of the searches ended, as the relaxation's mesh ranked them.", "energy_J_m2": 0.61, "specific_resistance_fOhm_m2": 0.851}, "the_boundary": {"about": "In r²SCAN, against the perfect crystal with as many atoms. An atom is disturbed if its dozen or so nearest neighbours lie, as a root mean square, over 0.28 Å from their places on either side, where one of the wrong element counts as missing.", "repeat's_area_A2": 198.0, "excess_volume_A3_per_A2": 0.47, "disturbed_atoms_per_nm2": 39.4, "thickness_of_their_layer_A": 7.9, "change_in_pairs_within_3.42_A_per_nm2": {"Li–Li": 6.6, "Li–Al": -15.2, "Al–Al": -9.1}, "shortest_distances_A": {"Li–Li": {"here": 2.78, "in_the_bulk": 4.0}, "Li–Al": {"here": 2.67, "in_the_bulk": 2.83}, "Al–Al": {"here": 2.57, "in_the_bulk": 2.83}}, "roomiest_hole's_distance_to_its_atoms_A": {"here": 2.28, "in_the_bulk": 2.0}}, "structure": {"repeat_in_the_plane_A": [[12.0028, 0.0, 0.0], [0.0, 16.4963, 0.0]], "lower_crystal": {"fills_the_heights_below_A": -0.243, "vectors_A": [[-4.0009, 0.0, 0.0], [0.0, -16.4963, 0.0], [0.0, 3.8815, 0.9704]], "atoms_A": [["Li", 12.003, -1.941, -0.485], ["Al", 12.003, 0.485, -1.941], ["Al", 10.002, 0.0, 0.0], ["Al", 10.002, -1.456, -2.426]]}, "atoms_between_A": [["Al", 1.985, -0.007, -0.001], ["Al", 4.016, 8.255, -0.001], ["Al", 0.0, 8.248, 0.0], ["Al", 6.001, 0.0, 0.0], ["Al", 10.018, 0.007, 0.001], ["Al", 7.987, 8.241, 0.001], ["Al", 5.999, 10.185, 0.468], ["Al", 9.99, 10.179, 0.474], ["Li", 3.977, 1.935, 0.477], ["Al", 2.003, 10.18, 0.478], ["Li", 8.022, 1.942, 0.486], ["Li", 0.004, 1.944, 0.491], ["Al", 3.999, 12.117, 0.953], ["Al", 5.998, 3.872, 0.954], ["Al", 8.0, 12.12, 0.959], ["Al", -0.006, 12.116, 0.961], ["Al", 1.999, 3.881, 0.977], ["Al", 10.015, 3.88, 0.977], ["Al", 6.006, 14.071, 1.446], ["Li", 0.008, 5.816, 1.45], ["Al", 1.992, 14.074, 1.46], ["Al", 9.994, 14.079, 1.462], ["Li", 8.01, 5.823, 1.463], ["Li", 3.994, 5.835, 1.465], ["Al", 10.004, 7.756, 1.926], ["Al", 4.0, 16.011, 1.933], ["Al", 8.006, 16.021, 1.938], ["Al", 2.015, 7.773, 1.941], ["Al", 5.995, 7.77, 1.954], ["Al", -0.015, 16.014, 1.962], ["Li", -0.011, 9.675, 2.389], ["Al", 5.992, 1.444, 2.408], ["Li", 7.98, 9.689, 2.426], ["Li", 4.02, 9.703, 2.448], ["Al", 1.973, 1.456, 2.469], ["Al", 10.022, 1.466, 2.493], ["Al", 2.023, 11.605, 2.879], ["Al", 6.009, 11.611, 2.891], ["Al", 8.011, 3.383, 2.898], ["Al", 9.967, 11.635, 2.908], ["Al", 3.979, 3.385, 2.912], ["Al", 0.018, 3.393, 2.923], ["Li", -0.013, 13.547, 3.315], ["Li", 4.022, 13.561, 3.329], ["Al", 5.992, 5.32, 3.344], ["Li", 8.001, 13.579, 3.351], ["Al", 10.028, 5.325, 3.393], ["Al", 2.013, 5.348, 3.397], ["Al", 0.026, 7.279, 3.851], ["Al", 6.017, 15.527, 3.87], ["Al", 2.006, 15.513, 3.885], ["Al", 8.025, 7.281, 3.894], ["Al", 3.95, 7.314, 3.933], ["Al", 9.925, 15.526, 3.938], ["Al", 9.948, 9.217, 4.357], ["Li", 3.913, 0.953, 4.363], ["Al", 2.054, 9.255, 4.393], ["Li", 8.03, 1.001, 4.41], ["Al", 6.002, 9.252, 4.436], ["Li", -0.002, 1.004, 4.482], ["Al", 0.001, 11.121, 4.736], ["Al", 5.988, 2.889, 4.768], ["Al", 8.013, 11.115, 4.888], ["Al", 4.026, 11.175, 4.92], ["Al", 10.038, 2.95, 4.927], ["Al", 2.007, 2.93, 4.932], ["Li", 8.026, 4.87, 5.211], ["Al", 2.035, 13.108, 5.218], ["Al", 6.07, 13.118, 5.221], ["Li", 0.092, 4.875, 5.242], ["Li", 3.922, 4.904, 5.31], ["Al", 9.903, 13.105, 5.346], ["Al", 5.984, 6.779, 5.604], ["Al", 11.963, 14.958, 5.611], ["Al", 10.083, 6.785, 5.739], ["Al", 4.062, 14.926, 5.765], ["Al", 7.965, 15.101, 5.931], ["Al", 2.002, 6.879, 5.942], ["Al", 5.866, 0.558, 6.142], ["Al", 11.974, 8.784, 6.153], ["Li", 7.936, 8.558, 6.548], ["Li", 1.943, 0.303, 6.649], ["Li", 4.116, 8.753, 6.727], ["Al", 10.061, 10.691, 6.747], ["Al", 4.032, 2.552, 6.747], ["Al", 2.033, 10.829, 6.795], ["Al", 8.02, 2.632, 6.805], ["Li", 10.093, 0.596, 6.829], ["Al", 6.044, 10.851, 6.903], ["Al", -0.001, 2.696, 6.981], ["Al", 6.009, 4.383, 6.992], ["Al", 0.0, 12.641, 7.023], ["Al", 7.962, 12.765, 7.374], ["Al", 1.903, 4.558, 7.428], ["Al", 11.104, 5.282, 7.695], ["Al", 5.204, 13.441, 7.726], ["Li", 2.402, 13.692, 8.019], ["Li", 8.291, 5.428, 8.109], ["Al", 5.914, 6.984, 8.167], ["Al", 7.471, 0.308, 8.17], ["Al", 0.059, 15.195, 8.181], ["Al", 1.457, 8.561, 8.276], ["Li", 4.535, 16.439, 8.52], ["Li", 10.533, 8.189, 8.628], ["Al", 3.261, 6.642, 8.644], ["Li", 9.362, 14.897, 8.662], ["Al", 2.307, 2.12, 8.68], ["Al", 8.37, 10.29, 8.7], ["Al", 3.948, 11.369, 8.781], ["Al", 9.924, 3.164, 8.832], ["Al", 5.863, 9.54, 9.344], ["Li", 11.843, 1.282, 9.39], ["Al", 5.183, 4.721, 9.408], ["Al", 11.217, 12.984, 9.486], ["Al", 7.211, 2.829, 9.489], ["Li", 1.231, 11.093, 9.532], ["Al", 6.737, 14.486, 9.554], ["Al", 0.673, 6.249, 9.577], ["Al", 7.938, 7.708, 9.804], ["Al", 1.96, 16.016, 9.826], ["Al", 8.599, 12.57, 10.094], ["Li", 2.573, 4.355, 10.164], ["Al", 9.238, 0.869, 10.178], ["Al", 3.276, 9.109, 10.209], ["Al", 9.98, 5.722, 10.25], ["Li", 3.984, 13.994, 10.291], ["Al", 4.528, 2.334, 10.465], ["Al", 10.538, 10.572, 10.51], ["Al", 11.254, 15.465, 10.738], ["Al", 5.923, 12.028, 10.752], ["Li", 5.234, 7.194, 10.766], ["Al", 11.908, 3.795, 10.815], ["Li", 6.556, 0.447, 10.894], ["Al", 0.56, 8.695, 10.908], ["Al", 7.273, 5.253, 11.081], ["Al", 1.279, 13.552, 11.142], ["Al", 1.884, 1.891, 11.337], ["Li", 7.881, 10.112, 11.349], ["Al", 2.587, 6.745, 11.513], ["Al", 8.597, 14.98, 11.523], ["Al", 3.242, 11.577, 11.562], ["Li", 9.223, 3.316, 11.577], ["Al", 3.918, 16.435, 11.728], ["Al", 9.93, 8.155, 11.734], ["Al", 4.582, 4.766, 12.032], ["Li", 10.568, 13.042, 12.074], ["Al", 5.236, 9.639, 12.14], ["Al", 11.226, 1.398, 12.155], ["Al", 5.918, 14.492, 12.239], ["Li", 11.921, 6.247, 12.266], ["Al", 0.582, 11.101, 12.406], ["Al", 6.576, 2.841, 12.412], ["Al", 7.265, 7.675, 12.564], ["Li", 1.257, 15.96, 12.602], ["Al", 7.892, 12.548, 12.782], ["Al", 1.89, 4.308, 12.815], ["Al", 8.561, 0.905, 12.909], ["Li", 2.568, 9.162, 12.928], ["Al", 9.255, 5.744, 13.045], ["Al", 3.265, 14.0, 13.068], ["Al", 9.915, 10.599, 13.227], ["Li", 3.899, 2.35, 13.242], ["Al", 4.58, 7.215, 13.452], ["Al", 10.575, 15.469, 13.464], ["Li", 5.251, 12.067, 13.545], ["Al", 11.234, 3.812, 13.562], ["Al", 5.913, 0.417, 13.706], ["Al", 11.916, 8.667, 13.707], ["Al", 0.6, 13.517, 13.879], ["Li", 6.598, 5.271, 13.888], ["Al", 7.246, 10.112, 14.057], ["Al", 1.227, 1.875, 14.077], ["Li", 7.902, 14.965, 14.236], ["Al", 1.907, 6.728, 14.241], ["Al", 2.592, 11.576, 14.363], ["Al", 8.573, 3.326, 14.368], ["Li", 9.249, 8.165, 14.503], ["Al", 3.248, 16.42, 14.506], ["Al", 9.907, 13.024, 14.728], ["Al", 3.905, 4.788, 14.732], ["Al", 4.581, 9.64, 14.88], ["Li", 10.568, 1.393, 14.891], ["Al", 11.243, 6.233, 15.013], ["Al", 5.248, 14.482, 15.026], ["Al", 5.918, 2.845, 15.162], ["Li", 11.932, 11.085, 15.164], ["Al", 6.579, 7.689, 15.351], ["Al", 0.578, 15.937, 15.351]], "upper_crystal": {"fills_the_heights_above_A": 15.432, "vectors_A": [[12.0028, 0.0, 0.0], [0.0, 16.4963, 0.0], [1.3336, -6.7926, 0.3235]], "atoms_A": [["Li", 9.247, 8.174, 14.542], ["Al", 7.246, 7.689, 12.601], ["Al", 7.246, 10.115, 14.057], ["Al", 6.579, 7.689, 15.351]]}}, "notes_on_the_results": {"doubts": ["In r²SCAN another form, within 0.02 J/m² of this one, resists 6% less."]}, "run_times": ["r²SCAN relaxation of the bulk, in our DFT code (4 atoms): 6 s on one H100.", "search for the boundary's low forms, on the learned potentials NEP89, PET-MAD-XS and PET-MAD, 5 runs: 9,196 to 9,279 s each on 32 vCPUs (AMD EPYC).", "anneals by molecular dynamics, and relaxations with a learned potential, and not DFT, 3 runs (368 to 384 atoms): 392 to 525 s each on one shared H100.", "r²SCAN relaxation of a form of the boundary, in our DFT code, 24 runs (368 to 384 atoms): 158 to 564 s each on 32 vCPUs (AMD EPYC, Intel Xeon).", "r²SCAN single points of the grains' perfect crystals, in our DFT code (4 atoms): 12 s on 16 vCPUs (AMD EPYC).", "r²SCAN single point of the bicrystal, in our DFT code, 2 runs (368 to 376 atoms): 51 to 64 s each on one H100.", "r²SCAN single points of the grains' perfect crystals, in our DFT code (4 atoms): 14 s on one H100.", "PBEsol relaxation of the bulk, in our DFT code (4 atoms): 7 s on one H100.", "PBEsol single point of the bicrystal, in our DFT code (368 atoms): 34 s on one H100.", "PBEsol single points of the grains' perfect crystals, in our DFT code (4 atoms): 12 s on one H100.", "RPBE relaxation of the bulk, in our DFT code (4 atoms): 7 s on one H100.", "RPBE single point of the bicrystal, in our DFT code (368 atoms): 38 s on one H100.", "RPBE single points of the grains' perfect crystals, in our DFT code (4 atoms): 12 s on one H100.", "r²SCAN transmission in our DFT code, 2 runs (560 to 564 atoms): 152 to 153 s each on one H100.", "PBEsol transmission in our DFT code (560 atoms): 164 s on one H100.", "LAK transmission in our DFT code (560 atoms): 827 s on one H100."]}